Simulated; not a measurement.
{"formula": "La3Ir2In4", "space_group": "P-6", "property": "relaxed structure and formation energy", "method": {"name": "r²SCAN", "program": "dft", "known_error": "On alloys and other crystals with few anions or none in our tests, it missed measured formation enthalpies by 0.05 eV per atom and volumes by 1.5% on average. Its competing phases and elements may have used any of our builds. Put on one zero, their energies agreed within 0.13 meV per atom in nine of ten, but about one magnetic run in fifty ended in another state."}, "notes": ["A learned potential took the relaxation's first steps, and DFT finished it. No distortion of lower symmetry was looked for, except any that an order of spins or orbitals brings, so the crystal may be unstable against one.", "The values with spin–orbit coupling rest on a further run, with no atom moved. All the others leave it out.", "The hull is built from a list of measured and predicted phases of these elements, in the same method. Most of those were relaxed by a learned potential and then loosely by DFT, which in a few left the potential's cell as it was.", "In our tests the cohesive energies of 22 transition metals missed by 0.4 eV per atom on average, and a compound carries its elements' errors in proportion.", "The states at the Fermi level are averaged over about 0.1 eV.", "A label such as Ir1 counts that element's sites, in the structure's order.", "The formation energy is relative to double hcp La, fcc Ir and tetragonal In.", "Our list of phases has no other structure of this formula, so none was compared."], "values": {"formation_energy_eV_per_atom": -0.747, "energy_above_hull_meV_per_atom": 1, "cohesive_energy_eV_per_atom": 4.71, "band_gap_eV": 0.0, "states_at_fermi_level_per_eV_per_atom": 0.54, "unenhanced_sommerfeld_coefficient_mJ_per_K2_per_mol_of_atoms": 1.27, "density_g_per_cm3": 9.31, "volume_Å3_per_atom": 24.97, "magnetic_order": "none", "formation_energy_with_spin_orbit_eV_per_atom": -0.741, "band_gap_with_spin_orbit_eV": 0.0, "states_at_fermi_level_with_spin_orbit_per_eV_per_atom": 0.55, "dimensions_of_bonding": 3, "is_polar": false, "nearest_neighbours_Å": {"Ir–In": 2.82, "La–Ir": 3.02, "In–In": 3.07}, "neighbours": {"La": "3 Ir (2 at 3.02 and 1 at 3.20 Å), 8 In at 3.34 to 3.58 Å and 2 La at 3.81 Å", "Ir1": "6 In at 2.82 Å and 3 La at 3.20 Å", "Ir2": "6 La at 3.02 Å and 3 In at 3.07 Å", "In1": "3 In at 3.07 Å and 6 La at 3.34 Å", "In2": "3 Ir (2 at 2.82 and 1 at 3.07 Å), 3 In (1 at 3.07 and 2 at 3.30 Å) and 6 La (2 at 3.37, 2 at 3.50 and 2 at 3.58 Å)"}, "lowest_mixture_of_other_formulas": [{"formula": "LaIrIn", "space_group": "Pnma", "share_of_atoms": 0.5, "formation_energy_eV_per_atom": -0.775, "structure_is_from": "Alexandria"}, {"formula": "La3IrIn5", "space_group": "P-62m", "share_of_atoms": 0.5, "formation_energy_eV_per_atom": -0.72, "structure_is_by_analogy": true}], "energy_above_that_mixture_meV_per_atom": 1}, "structure": {"cell": {"a": 7.912, "c": 4.144}, "sites": [["La", "3j", 0.0323, 0.4195, 0], ["Ir", "1a", 0, 0, 0], ["Ir", "1d", "1/3", "2/3", 0.5], ["In", "1f", "2/3", "1/3", 0.5], ["In", "3k", -0.0008, 0.7587, 0.5]], "relaxed_in": "r²SCAN", "before_relaxation": {"source": "a guess, made by putting other elements into another crystal's structure, and relaxing or resizing it with learned potentials", "space_group": "P-6", "cell": {"a": 7.752, "c": 4.284}, "sites": [["La", "3j", 0.0278, 0.4197, 0], ["Ir", "1a", 0, 0, 0], ["Ir", "1d", "1/3", "2/3", 0.5], ["In", "1f", "2/3", "1/3", 0.5], ["In", "3k", 0.0004, 0.7643, 0.5]]}}, "notes_on_the_results": {"notes": ["The relaxed crystal is itself among the listed phases, one built by analogy with a form of Tm₃Co₂In₄.", "No lower state came from starting with parallel spins."]}, "run_times": {"relaxation_and_ground_state": ["The learned potential PET-MAD, first guess at the structure, which DFT may not use (9 atoms): 13 s on 4 vCPUs (AMD EPYC).", "r²SCAN single point, 5 runs (9 atoms): from 11 s (225 k-points, light settings) to 24 s (588 k-points) on 4 vCPUs (AMD EPYC), summing to 92 s.", "r²SCAN relaxation (9 atoms, 225 k-points, 6 steps): 17 s on 16 vCPUs (AMD EPYC).", "r²SCAN single point with band energies (9 atoms, 250 k-points, bands at 142 k-points): 16 s on 16 vCPUs (AMD EPYC).", "r²SCAN single point with density of states (9 atoms, 112 k-points, 896-point k-mesh for the density of states): 10 s on 16 vCPUs (AMD EPYC).", "r²SCAN+SOC single point with density of states (9 atoms, 112 k-points, 896-point k-mesh for the density of states): 28 s on 16 vCPUs (AMD EPYC).", "Together these used 26 vCPU-minutes."]}}